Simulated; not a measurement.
{"formula": "C28H22N8O6", "space_group": "P-1", "property": "Bader charges", "method": {"name": "r²SCAN+rVV10, with Bader's analysis of the density", "program": "our DFT code", "known_error": "In our tests on over 100 crystals, our DFT code's and VASP's mean charges of an element differed by 0.01 e in the median, and by about 0.3 e at most, in perchlorates, where our DFT code's match a calculation with all the electrons."}, "notes": ["Sites are numbered by element in the order of the structure's list, and are given only where an element's atoms differ by 0.05 e or more.", "A Bader charge is not an oxidation state: in a salt it's usually smaller, and in an alloy it also counts how the atoms share the space.", "Our own script averages the atoms' charges, and gives any maximum of the density on a bond between two like atoms of a non-metal or metalloid to those atoms.", "The remaining notes are on the crystal's structure and ground state.", "In a crystal of molecules, the gap in r²SCAN+rVV10 was typically 35 to 45% narrower than by G₀W₀ in our tests."], "values": {"mean_charges_e": {"C": 0.44, "H": 0.14, "O": -1.22, "N": -1.03}, "charges_of_unlike_sites_e": {"C1": 0.02, "C2": 0.55, "C3": 0.0, "C4": 0.03, "C5": 0.56, "C6": 1.15, "C7": -0.02, "C8": -0.02, "C9": 1.15, "C10": 0.53, "C11": 0.56, "C12": 0.0, "C13": 1.66, "C14": 0.01, "H1": 0.63, "H2": 0.11, "H3": 0.11, "H4": 0.11, "H5": 0.11, "H6": 0.05, "H7": 0.12, "H8": 0.1, "H9": 0.07, "H10": 0.06, "H11": 0.09, "O1": -1.14, "O2": -1.24, "O3": -1.26, "N1": -1.33, "N2": -1.28, "N3": -0.75, "N4": -0.75}, "mean_basin_volumes_Å3": {"C": 9.0, "H": 5.6, "O": 15.7, "N": 15.3}}, "structure": {"cell": {"a": 6.309, "b": 9.444, "c": 10.493, "alpha": 96.9, "beta": 102.48, "gamma": 95.67}, "sites": [["C", "2i", 0.0513, 0.3947, 0.3738], ["C", "2i", 0.0796, 0.1792, 0.4717], ["C", "2i", 0.0983, 0.1239, 0.8109], ["C", "2i", 0.1209, 0.8542, 0.2224], ["C", "2i", 0.1474, 0.9966, 0.857], ["C", "2i", 0.1551, 0.5195, 0.333], ["C", "2i", 0.181, 0.3014, 0.4377], ["C", "2i", 0.1756, 0.6355, 0.6485], ["C", "2i", 0.1863, 0.7224, 0.2667], ["C", "2i", 0.2161, 0.0852, 0.1646], ["C", "2i", 0.2601, 0.7606, 0.6102], ["C", "2i", 0.2814, 0.9615, 0.2103], ["C", "2i", 0.313, 0.6478, 0.9662], ["C", "2i", 0.3779, 0.4999, 0.9769], ["H", "2i", 0.0629, 0.7493, 0.9193], ["H", "2i", 0.1752, 0.1027, 0.5196], ["H", "2i", 0.2293, 0.2035, 0.8038], ["H", "2i", 0.285, 0.5643, 0.6929], ["H", "2i", 0.3153, 0.9753, 0.8881], ["H", "2i", 0.3182, 0.4365, 0.8789], ["H", "2i", 0.3344, 0.17, 0.1505], ["H", "2i", 0.3572, 0.3265, 0.4626], ["H", "2i", 0.2865, 0.4485, 0.04], ["H", "2i", 0.4359, 0.7886, 0.6276], ["H", "2i", 0.4526, 0.9472, 0.2365], ["O", "2i", 0.0359, 0.6246, 0.2935], ["O", "2i", 0.0985, 0.6488, 0.9417], ["O", "2i", 0.4429, 0.7555, 0.9754], ["N", "2i", 0.0054, 0.1058, 0.1311], ["N", "2i", 0.1381, 0.8532, 0.5525], ["N", "2i", 0.3595, 0.5486, 0.3289], ["N", "2i", 0.38, 0.6806, 0.2861]], "relaxed_in": "r²SCAN+rVV10", "starting_structure": "a measured one from the Crystallography Open Database"}, "ground_state": {"method": "r²SCAN+rVV10", "program": "our DFT code", "energy_above_hull_meV_per_atom": 260, "magnetic_order": "none"}, "notes_on_the_results": {"notes": ["The remaining notes are on the crystal's structure and ground state.", "Its volume ends 8% smaller than in the measured structure from which it began. The calculation leaves out thermal and zero-point expansion."]}, "run_times": {"this_property": ["Our DFT code, r²SCAN+rVV10 single point with Bader charges (64 atoms, 72 k-points): 75 s on 16 vCPUs (Intel Xeon)."]}}